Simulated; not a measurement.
{"formula": "BaPdTe", "space_group": "I4_1md", "property": "large polarons", "method": {"name": "r²SCAN+rVV10, by Fröhlich's model and Feynman's solution of it, from the band masses, the Born charges and the vibrations at Γ, with the response to a field in r²SCAN", "program": "dft", "known_error": "In our tests on six simple semiconductors and halides, the electrons' coupling lay within 20% of the value that follows from measurements in five (listed by Devreese, arXiv:cond-mat/0004497) and was half of it in CuCl (whose measured phonon we took from memory), and holes, edges of d or f bands and compounds of Pb, Bi or Po weren't tested."}, "notes": ["Spin–orbit coupling is left out. Where an edge is made of the levels of Te, other than s levels, it can change that carrier's mass severalfold, and the other values change with the mass.", "Masses are in electron masses, at the polar phonons' energy from each band edge, and α is the Fröhlich coupling. The model leaves out short-range forces, which can trap a carrier whatever its α.", "Here k is in the reciprocal vectors of the cell that is given.", "The remaining notes are on the crystal's structure and ground state.", "Without spin–orbit coupling, a narrow gap in r²SCAN+rVV10 of a compound of Sb, Te, Hg or Tl can be too wide as well as too narrow."], "caution": "Some of these results are doubtful; see the notes after them.", "structure": {"cell": {"a": 4.625, "c": 16.292}, "sites": [["Ba", "4a", 0, 0, 0], ["Pd", "4a", 0, 0, 0.4178], ["Te", "4a", 0, 0, 0.584]], "relaxed_in": "r²SCAN+rVV10", "starting_structure": "a calculated one from the Alexandria database"}, "values": {"electron_frohlich_coupling": 0.426, "electron_polaron_binding_meV": 6.0, "electron_polaron_mass_m_e": 0.17, "hole_frohlich_coupling": null, "hole_polaron_binding_meV": null, "hole_polaron_mass_m_e": null, "mean_longitudinal_polar_phonon_meV": 14}, "ground_state": {"method": "r²SCAN+rVV10", "program": "dft", "energy_above_hull_meV_per_atom": 60, "magnetic_order": "none"}, "notes_on_the_results": {"notes": ["ε∞ is 10.70 and ε₀ is 16.6, and 1/ε∞ − 1/ε₀, as a mean over directions, is 0.0338. The longitudinal polar modes that screen most lie between 11 and 16 meV.", "Electrons, at Γ: the conductivity mass is 0.16, and α uses ⟨√m⟩² = 0.16. Summed over the polar modes, α is 0.43, and with a mean phonon of 14 meV the length √(ħ/2mω) is 41.5 Å. The polaron is bound by 6.0 meV, and its mass is 0.17. Another valley at a point near k = (0.46, 0.45, 0.13), 0.14 eV further from the gap, is left out.", "Holes, at a point near k = (0.07, 0.03, 0): the conductivity mass is 0.37, and α uses ⟨√m⟩² = 0.76. Summed over the polar modes, α is 0.99, and with a mean phonon of 14 meV the length √(ħ/2mω) is 18.9 Å. The polaron is bound by 14.2 meV, and its mass is 0.52. With the band's anisotropy, the coupling is taken to add to the polaron's mass as α = 1.80 would in a round band. By direction and band, the masses run from about 0.12 to 4.7 or more, so one mass stands for them only roughly. None of these numbers for the holes counts as a value, since in r²SCAN+rVV10 another valley at a point near k = (0.38, 0, 1), or a flat stretch of the band, lies within 0.05 eV of their edge, and the model leaves that out.", "With so narrow a calculated gap, ε∞ and a light band's mass can be far off, and the polarons' values with them.", "The remaining notes are on the crystal's structure and ground state.", "Another structure of this formula, one from Alexandria in space group P6_3/mmc, lies 11 meV per atom below the crystal."]}, "run_times": {"this_property": ["r²SCAN+rVV10 finite-difference Γ-point phonons with their ground state (6 atoms, 243 k-points): 31 s on 16 vCPUs (AMD EPYC).", "r²SCAN DFPT permittivity and Born charges with their ground state (6 atoms, 243 k-points, further k-points of its own for the field's response): 34 s on 16 vCPUs (AMD EPYC).", "r²SCAN+rVV10 single point with band energies, 7 runs (6 atoms, 147 k-points): from 7 s (bands at 17 k-points) to 35 s (bands at 49 k-points) on 4 vCPUs, summing to 2.2 min.", "r²SCAN+rVV10 single point with band energies (6 atoms, 147 k-points, bands at 197 k-points): 9 s on 16 vCPUs (AMD EPYC).", "Together these used 28 vCPU-minutes."]}}